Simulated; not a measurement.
{"formula": "Ca2Au4InAl3", "space_group": "P-4m2", "property": "Mössbauer parameters", "of": {"nucleus": "197Au"}, "method": {"name": "r²SCAN", "program": "dft", "known_error": "Those of linear gold(I) were 11 to 38% too small, and those of square-planar gold(III) up to 1.9 mm/s off, most of all where the measured one is near zero."}, "notes": ["Spin–orbit coupling is left out, which can move the gradients at and beside Au and In. In our tests it moved some heavy elements' by next to nothing, and Bi's in Bi₂Se₃ by over half.", "The line was fitted to shifts from −1.47 to +2.45 mm/s, so one outside that range may be further off."], "caution": "Some of these results are doubtful; see the notes after them.", "structure": {"cell": {"a": 4.413, "c": 10.783}, "sites": [["Ca", "2g", 0, 0.5, 0.2434], ["Au", "1a", 0, 0, 0], ["Au", "1b", 0.5, 0.5, 0], ["Au", "2g", 0, 0.5, 0.6481], ["In", "1c", 0.5, 0.5, 0.5], ["Al", "1d", 0, 0, 0.5], ["Al", "2g", 0, 0.5, 0.8786]], "relaxed_in": "r²SCAN", "starting_structure": "a calculated one from the Alexandria database"}, "values": {"sites": {"Au1": {"isomer_shift_mm_per_s": null, "quadrupole_splitting_mm_per_s": 0.46, "Vzz_1e21_V_per_m2": 4.35, "asymmetry": 0, "Vzz_axis": "along c"}, "Au2": {"isomer_shift_mm_per_s": null, "quadrupole_splitting_mm_per_s": 0.4, "Vzz_1e21_V_per_m2": 3.8, "asymmetry": 0, "Vzz_axis": "along c"}, "Au3": {"isomer_shift_mm_per_s": null, "quadrupole_splitting_mm_per_s": -0.36, "Vzz_1e21_V_per_m2": -3.42, "asymmetry": 0.13, "Vzz_axis": "along c (towards a neighbouring Al)"}}}, "ground_state": {"method": "r²SCAN", "program": "dft", "energy_above_hull_meV_per_atom": 24, "magnetic_order": "none"}, "notes_on_the_results": {"notes": ["The parameters are for atoms at rest. Velocities are for the γ ray of 77.3 keV. The splitting has the sign of eQVzz, for the ground level's tabulated quadrupole moment Q of +547 mb (Stone, IAEA, INDC(NDS)-0833, 2021). A site's number counts its element's sites in the structure's order.", "At Au1 the isomer shift comes out as +4.59 mm/s.", "At Au1, a coarser mesh of k-points changes the quadrupole splitting by 0.03 mm/s.", "At Au2 the isomer shift comes out as +4.60 mm/s.", "At Au2, a coarser mesh of k-points changes the quadrupole splitting by 0.03 mm/s.", "At Au3 the isomer shift comes out as +5.14 mm/s.", "By Löwdin's projections in the DFT code, Au1's d orbitals hold 9.62 electrons, and dxy + dx²−y² − (dxz + dyz)/2 − dz² is −0.01, with z along the axis of Vzz; Au2's d orbitals hold 9.61 electrons, and dxy + dx²−y² − (dxz + dyz)/2 − dz² is −0.01, with z along the axis of Vzz; Au3's d orbitals hold 9.60 electrons, and dxy + dx²−y² − (dxz + dyz)/2 − dz² is +0.02, with z along the axis of Vzz. These counts move charge from anions to cations, so they compare only between sites with like neighbours, and to about 0.03 electron. A positive imbalance makes Vzz more positive, but uneven p orbitals, which aren't counted, often outweigh it.", "The isomer shift is against a source in Pt, from the density at the nucleus by a straight line that is fitted to the measured shifts of 12 sites. It misses those by nearly a fifth of their range, so the shift isn't given as a value."]}, "run_times": {"this_property": ["r²SCAN single point with electric field gradients (10 atoms, 1,960 k-points): 2.0 min on 4 vCPUs (Intel Xeon).", "r²SCAN single point with electric field gradients on a coarser k-mesh as a check (10 atoms, 864 k-points): 58 s on 4 vCPUs (Intel Xeon).", "r²SCAN single point (10 atoms, 432 k-points): 53 s on 4 vCPUs (Intel Xeon).", "Together these used 15 vCPU-minutes."]}}